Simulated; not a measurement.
{"formula": "SrSn2Se3", "space_group": "Pmc2_1", "property": "orbital make-up of the electronic states", "method": {"name": "r²SCAN+rVV10, with Löwdin's projections of the states", "program": "our DFT code", "known_error": "In our tests on 61 crystals, our DFT code and VASP agreed within 0.05 eV on a centre and 1 point on a share nine times in ten, but another choice of orbitals often changes a share by 10 to 60% of itself, and typically moves a centre by 0.1 eV, or by 0.3 for an early metal's d and 0.7 for a metal's p."}, "notes": ["Our DFT code projects the states on free atoms' orbitals, made orthogonal by Löwdin's method, and our own script averages over energy, so counts and shares are approximate.", "A shell's centre is the mean energy of the middle 80% of its filled states, over all its element's atoms, and its marks are the means around their 10% and 90% points. Its count includes its share of the bonds, so a formally empty shell has one too.", "Energies are from the valence-band top, and states are counted down to −17 eV. A shell may have gaps between its marks, so its centre is a mean and needn't be a level. Weight in a distant band can pull a mark far out, and the centre too.", "The shares of the highest filled and the lowest empty state are means over any states that are degenerate with them. Those within 0.3 eV can differ, since a flatter band nearby can outweigh that state.", "The rest of the states lies in shells that aren't named, such as most elements' outer s, or in no orbital, as between the atoms. Most metals' empty p shells aren't projected on, so their neighbours' counts and shares take in part of that weight.", "The empty d shell of Sr is projected on for the shares, and not for the counts.", "The d shell of Sr is wide enough to take in part of the neighbours' states, so its weight in the filled states can be too high.", "These states are calculated without spin–orbit coupling, which would split Se 4p and Sn 5p."], "caution": "The crystal's structure or ground state is in some doubt; see the notes after the results.", "values": {"filled_shells": {"Sn 5s": {"electrons_per_atom": 1.8, "centre_eV": -6.16, "lower_mark_eV": -9.3, "upper_mark_eV": -1.0}, "Sn 5p": {"electrons_per_atom": 1.8, "centre_eV": null, "lower_mark_eV": null, "upper_mark_eV": -1.5}, "Se 4p": {"electrons_per_atom": 4.8, "centre_eV": -2.9, "lower_mark_eV": -5.6, "upper_mark_eV": -1.2}}, "shares_within_0.3_eV_of_the_valence_band_top_percent": {"Se 4p": 54, "Sn 5s": 21, "Sn 5p": 16, "Sr 4d": 3, "the rest": 5}, "shares_within_0.3_eV_of_the_conduction_band_bottom_percent": {"Sn 5p": 57, "Se 4p": 13, "Sr 4d": 6, "Sn 5s": 6, "the rest": 18}, "shares_of_the_highest_filled_state_percent": {"Se 4p": 50, "Sn 5s": 21, "Sn 5p": 19, "Sr 4d": 1, "the rest": 8}, "shares_of_the_lowest_empty_state_percent": {"Sn 5p": 58, "Se 4p": 10, "Sn 5s": 8, "Sr 4d": 6, "the rest": 19}}, "structure": {"cell": {"a": 4.049, "b": 11.112, "c": 7.502}, "sites": [["Sr", "2a", 0, 0.1316, 0], ["Sn", "2a", 0, 0.1807, 0.4656], ["Sn", "2b", 0.5, 0.4973, 0.5045], ["Se", "2a", 0, 0.3705, 0.6902], ["Se", "2b", 0.5, 0.0637, 0.6903], ["Se", "2b", 0.5, 0.2943, 0.208]], "relaxed_in": "r²SCAN+rVV10", "starting_structure": "a calculated one from the Alexandria database"}, "ground_state": {"method": "r²SCAN+rVV10", "program": "our DFT code", "energy_above_hull_meV_per_atom": 108, "magnetic_order": "none"}, "notes_on_the_results": {"notes": ["Part of Sn 5p lies far down, among the s bands, which pull its lower mark down to −12.3 eV, and can pull its centre too, which comes out at −4.30 eV, so neither is given as a value.", "The remaining notes are on the crystal's structure and ground state.", "Another structure of this formula, one from Alexandria in space group Immm, lies 52 meV per atom below the crystal.", "At its size, the gap in r²SCAN+rVV10 is typically 20 to 40% too narrow, by our tests, and can be under half the real one."]}, "run_times": {"this_property": ["Our DFT code, r²SCAN+rVV10 single point with density of states, 2 runs (12 atoms, 84 k-points, 560-point k-mesh for the density of states): 93 s to 1.8 min each on 16 vCPUs (Intel Xeon).", "Of these, the runs added for the analysis of the shells (methods run: r²SCAN+rVV10) used 28 vCPU-minutes.", "Of these, the runs added for the analysis of the band edges (methods run: r²SCAN+rVV10) used 25 vCPU-minutes.", "A calculation may also rest on runs that weren't added for it."]}}